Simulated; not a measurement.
{"layers_of": "C6H6", "formula": "C6H6", "series": "Only the coverage changes.", "abbreviations": {"C6H6": "benzene, C6H6"}, "face": "Ru(10-15)", "about": "Part of a network of reactions for the thermal atomic layer deposition of Ru on itself. The slab was cut from the crystal at rev-vdW-DF2's lattice (a = 2.711, c = 4.276 Å), and is 7.2 Å thick, with its lowest 50% of atoms held. It has narrow (0001) terraces, between steps of both close-packed sorts. In rev-vdW-DF2's tests of this slab with Cl, CO and an adatom, a finer k-mesh than the energies' moved an energy of adsorption by up to 0.01 eV (0.6%), a wider cell (where the site was the same) by 0.01 eV (0.6%), and more held layers by 0.13 eV (7.0%), where the percentages are of those energies' mean size.", "method": "Plane-wave PAW DFT in our DFT code. rev-vdW-DF2 made the structures and vibrations, from starts that learned potentials proposed, and r²SCAN+rVV10, optB88-vdW and RPBE are single points on those structures. optB88-vdW is close kin to rev-vdW-DF2, so their agreement shows little. RPBE has no dispersion, so it binds large fragments too weakly, to the slab and to each other. A star marks what is adsorbed. Energies are electronic, with no zero-point energy unless they say so. PET-MAD ran with D3 dispersion. The slab is Ru80, with its lowest 40 atoms held, in a cell of 1.35 nm² by 25 Å, with a dipole correction. Its k-mesh is 2×2 shifted for structures and 3×3 for energies, which are extrapolated from a Gaussian smearing of 0.2 eV. Each energy had a search for lower electronic states. rev-vdW-DF2's also tested for a magnet, and the other methods have spin only where it found one. Each layer is the lowest that was found with every copy whole and touching the slab, and with no atom of the slab over about 1.8 Å from its site. It has to repeat with the cell, so an order that doesn't fit is missed. Copies may not come within bonding distance, of about 1.25 single bonds, except by metal, Si or B atoms, or as bare P. Nothing here tests a layer against breaking up, or against a compound of the film. The cell holds only a few copies, and some counts can't pack evenly in it. So where the binding jumps, and by how much, depends on the cell as well as on the ligand. ", "known_errors": ["Against 9 binding energies of H, O and small molecules on Ru, Rh and Ir, derived from measurements, the mean absolute error was 0.33 eV (29% of the mean size) in rev-vdW-DF2, 0.49 (43%) in r²SCAN+rVV10, 0.33 (29%) in optB88-vdW and 0.29 (25%) in RPBE. In rev-vdW-DF2, all of them were too strong. RPBE's error is mostly that of NH₃ and two alkanes, which it binds too weakly or not at all. In rev-vdW-DF2, 7 differences between them of over 0.2 eV (0.61 on average) were 25% off, and 100% had the right sign. So rev-vdW-DF2 missed our pass mark (0.2 eV and 25%, with differences under 50% off and 85% right in sign). Trends between faces are barely tested. No measured case had a halogen, a precursor or a large ligand, or was on Mo or a compound.", "Against the 7 densest layers seen in vacuum on Ru and Rh, the mean absolute error was 0.10 of a layer (17% of the mean size) in rev-vdW-DF2, 0.14 (23%) in r²SCAN+rVV10, 0.10 (17%) in optB88-vdW and 0.08 (14%) in RPBE. Ours end where one more molecule binds by under 30 kT, partly at assumed temperatures, and Cl's and Br's were 56% and 31% too dense in rev-vdW-DF2, though slow sticking may limit the measured ones. Against 2 measured falls of binding with coverage on Ru, the mean absolute error was 0.18 eV (41% of the mean size) in rev-vdW-DF2, 0.15 (34%) in r²SCAN+rVV10, 0.18 (40%) in optB88-vdW and 0.07 (16%) in RPBE. So rev-vdW-DF2 met our pass mark (20% in the layers, and 0.2 eV and 50% in the falls). No measured case was of a large ligand, or on Mo or a compound.", "For 42 random fragments and faces, a search twice as long from another seed differed by 0.010 eV a copy on average over 216 counts (4% of their mean change with coverage), and 0.24 at worst, where no atom of the slab had moved by over 0.8 Å. Where one had, it was 0.037 eV a copy on average over 69 counts (11% of their mean change with coverage), and 0.23 at worst.", "In 54 random cases with no spin in the narrower cells, VASP's r²SCAN+rVV10 gave the changes in a copy's mean energy with coverage within 0.011 eV of this program's on average (2.4% of their mean size), and 0.05 eV at worst."], "search": "At each count the learned potential PET-MAD began 80 to 96 relaxations, of ordered and random arrangements and of changes to the lowest. Another learned potential also ranked the lowest, with short anneals. DFT relaxed up to 5 of each count, and a lower one may exist.", "reaction": "C6H6(g) → C6H6*", "how_to_read": "A further copy's energy is the mean for those added since the row before. Structures have z from the clean slab's highest atom, and leave out H. Distances between copies leave out H.", "clean_face_in_rev-vdW-DF2": {"sides_Å": [[12.57, 0.0], [-1.17, 10.78]], "repeats_of_its_smallest_cell": 4, "work_function_eV": 4.87, "highest_atoms_Å": "Ru 11.09 9.38 -2.29; Ru 11.38 6.69 -2.30; Ru 11.67 3.99 -2.30; Ru 11.97 1.30 -2.30; Ru 3.05 8.51 -1.58; Ru 3.34 5.82 -1.58; Ru 3.63 3.12 -1.58; Ru 3.93 0.43 -1.58; Ru 9.04 7.80 -1.49; Ru 9.34 5.10 -1.49; Ru 9.63 2.41 -1.49; Ru 8.75 10.49 -1.49; Ru 0.99 6.92 -0.91; Ru 1.29 4.23 -0.91; Ru 1.58 1.53 -0.91; Ru 0.70 9.62 -0.91; Ru 6.67 8.90 -0.76; Ru 6.97 6.21 -0.76; Ru 7.26 3.52 -0.76; Ru 7.55 0.82 -0.76; Ru 11.30 8.04 -0.15; Ru 11.60 5.35 -0.15; Ru 11.89 2.65 -0.15; Ru 11.01 10.74 -0.15; Ru 4.74 7.33 0.00; Ru 5.03 4.64 0.00; Ru 5.32 1.94 0.00; Ru 4.44 10.03 0.00"}, "layers": [{"copies": 1, "per_nm²": 0.7, "each_further_copy_eV": {"rev-vdW-DF2": -2.53, "r²SCAN+rVV10": -2.88, "optB88-vdW": -2.37, "RPBE": -0.94, "range": "1.94 eV, 89% of their mean size (0.51 eV without RPBE)", "signs": "agree"}, "in_rev-vdW-DF2": {"copies_by_their_bonds": {"C to 1 Ru (×6)": 1}, "bonds_to_the_slab_Å": {"C–Ru": "2.16 to 2.52"}, "mean_bader_charge_e": -0.32, "work_function_eV": 4.38, "largest_move_of_a_slab_atom_Å": 0.1, "structure_Å": "C 13.07 12.77 1.44; C 13.00 11.36 1.52; C 11.76 10.69 1.86; C 10.56 11.47 2.01; C 10.63 12.91 2.03; C 11.88 13.56 1.75"}}, {"copies": 2, "per_nm²": 1.5, "each_further_copy_eV": {"rev-vdW-DF2": -2.45, "r²SCAN+rVV10": -2.77, "optB88-vdW": -2.31, "RPBE": -0.77, "range": "2.00 eV, 96% of their mean size (0.46 eV without RPBE)", "signs": "agree"}, "mean_of_all_copies_eV": {"rev-vdW-DF2": -2.49, "r²SCAN+rVV10": -2.83, "optB88-vdW": -2.34, "RPBE": -0.85}, "in_rev-vdW-DF2": {"copies_by_their_bonds": {"C to 1 Ru (×6)": 2}, "bonds_to_the_slab_Å": {"C–Ru": "2.18 to 2.37"}, "to_the_nearest_other_copy_Å": "3.75", "mean_bader_charge_e": -0.39, "work_function_eV": 3.98, "largest_move_of_a_slab_atom_Å": 0.12, "structure_Å": "C 7.01 8.19 1.50; C 6.89 9.61 1.50; C 5.62 10.23 1.89; C 4.49 9.41 2.16; C 4.61 7.97 2.16; C 5.87 7.35 1.89; C 0.70 10.33 1.48; C 0.84 8.92 1.48; C -0.30 8.07 1.81; C -1.59 8.65 2.03; C -1.73 10.09 2.03; C -0.60 10.93 1.80"}}, {"copies": 3, "per_nm²": 2.2, "each_further_copy_eV": {"rev-vdW-DF2": -1.86, "r²SCAN+rVV10": -2.26, "optB88-vdW": -1.61, "RPBE": 0.29, "range": "2.55 eV, 169% of their mean size (0.65 eV without RPBE)", "signs": "differ, but only by RPBE's"}, "mean_of_all_copies_eV": {"rev-vdW-DF2": -2.28, "r²SCAN+rVV10": -2.64, "optB88-vdW": -2.1, "RPBE": -0.47}, "in_rev-vdW-DF2": {"copies_by_their_bonds": {"C to 1 Ru (×6)": 2, "C to 1 Ru (×5); C to 2 Ru; H to 1 Ru": 1}, "bonds_to_the_slab_Å": {"C–Ru": "2.10 to 2.47", "H–Ru": "1.86"}, "to_the_nearest_other_copy_Å": "3.42 to 3.66", "mean_bader_charge_e": -0.5, "work_function_eV": 3.72, "largest_move_of_a_slab_atom_Å": 0.13, "structure_Å": "C 7.31 5.52 1.49; C 7.17 6.94 1.50; C 5.90 7.54 1.89; C 4.77 6.70 2.16; C 4.92 5.26 2.16; C 6.19 4.66 1.88; C 9.87 -0.18 0.99; C 11.16 -0.06 1.65; C 11.69 1.26 1.89; C 10.90 2.44 1.66; C 9.61 2.30 1.00; C 9.07 0.99 0.74; C 1.07 7.64 1.45; C 1.21 6.23 1.45; C 0.08 5.38 1.79; C -1.21 5.96 2.04; C -1.36 7.40 2.04; C -0.22 8.24 1.79"}}, {"copies": 4, "per_nm²": 3.0, "each_further_copy_eV": {"rev-vdW-DF2": -1.59, "r²SCAN+rVV10": -1.88, "optB88-vdW": -1.46, "RPBE": 0.48, "range": "2.36 eV, 174% of their mean size (0.42 eV without RPBE)", "signs": "differ, but only by RPBE's"}, "mean_of_all_copies_eV": {"rev-vdW-DF2": -2.11, "r²SCAN+rVV10": -2.45, "optB88-vdW": -1.94, "RPBE": -0.23}, "in_rev-vdW-DF2": {"copies_by_their_bonds": {"C to 1 Ru (×6)": 3, "C to 1 Ru (×4); C to 2 Ru (×2); H to 1 Ru": 1}, "bonds_to_the_slab_Å": {"C–Ru": "2.10 to 2.52", "H–Ru": "1.89"}, "to_the_nearest_other_copy_Å": "3.21 to 3.31", "mean_bader_charge_e": -0.5, "work_function_eV": 3.62, "largest_move_of_a_slab_atom_Å": 0.16, "structure_Å": "C 3.67 -0.21 1.58; C 3.58 1.24 1.59; C 4.62 2.00 2.18; C 5.89 1.38 2.22; C 5.99 -0.08 2.23; C 4.79 -0.85 2.16; C 1.08 7.45 1.45; C 1.16 6.03 1.48; C -0.01 5.25 1.82; C -1.27 5.89 2.04; C -1.35 7.33 2.04; C -0.18 8.11 1.79; C 9.98 -0.28 1.06; C 11.25 -0.05 1.71; C 11.70 1.31 1.91; C 10.83 2.43 1.63; C 9.56 2.19 0.95; C 9.12 0.83 0.74; C 6.13 7.58 1.78; C 4.99 6.80 2.13; C 5.07 5.36 2.13; C 6.31 4.71 1.82; C 7.46 5.50 1.41; C 7.37 6.93 1.39"}}], "denser_layers": "With 5 copies DFT's relaxations left no such layer: a copy rose out of contact with the slab (5 starts). So the last row is where the search ended, and a real layer may saturate before or after it.", "whether_the_methods_agree_on_further_copies": {"margin_eV": 0.05, "on_each_member's_sign": {"agree": 2, "disagree": 2}, "on_each_pair's_order": {"agree": 6, "disagree": 0}}, "run_times": ["a search for a fragment's layers with the learned potential PET-MAD (176 atoms): 4,365 s on 16 vCPUs (AMD EPYC).", "anneals by molecular dynamics, and relaxations with a learned potential, and not DFT, 5 runs (92 to 140 atoms): 112 to 124 s each on one shared H100.", "relaxations with a learned potential, and not DFT, 5 runs (92 to 140 atoms): 2 to 6 s each on one shared H100.", "rev-vdW-DF2 relaxation of a slab in our DFT code, 24 runs (80 to 140 atoms): 45 to 1,390 s each on 16 vCPUs (AMD EPYC).", "rev-vdW-DF2 single point on a slab in our DFT code, with a search for lower electronic states, 6 runs (80 to 128 atoms): 31 to 900 s each on 16 vCPUs (AMD EPYC).", "r²SCAN+rVV10 single point on a slab in our DFT code, with a search for lower electronic states, 5 runs (80 to 128 atoms): 170 to 406 s each on 16 vCPUs (AMD EPYC).", "optB88-vdW single point on a slab in our DFT code, with a search for lower electronic states, 5 runs (80 to 128 atoms): 45 to 126 s each on 16 vCPUs (AMD EPYC).", "RPBE single point on a slab in our DFT code, with a search for lower electronic states, 5 runs (80 to 128 atoms): 39 to 93 s each on 16 vCPUs (AMD EPYC)."]}